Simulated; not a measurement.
{"formula": "AlPO4·2H2O", "space_group": "P2_1/c", "property": "spin–orbit splittings at the band edges", "method": {"name": "r²SCAN with spin–orbit coupling", "program": "dft", "known_error": "In our tests on 11 semiconductors with no atom heavier than tellurium, r²SCAN's split-off energies were typically 5% under the measured ones (in Carrier and Wei, arXiv:cond-mat/0403409), while its gaps are usually too narrow, and its spin splittings have had only one test against measurement (Sakano et al., arXiv:1205.3005)."}, "notes": ["The bands, and so the gap, were made self-consistent with spin–orbit coupling, with no atom moved.", "The crystal has an inversion, which with time reversal keeps every level twofold, so no band's spins are split.", "The remaining notes are on the crystal's structure and ground state.", "The gap in r²SCAN is typically 20 to 30% too narrow, by our tests."], "values": {"r²SCAN_gap_without_the_coupling_eV": 6.39, "r²SCAN_gap_with_the_coupling_eV": 6.39, "valence_top_at": "Γ", "conduction_bottom_at": "Γ", "valence_spin_splitting_meV": 0, "valence_spin_splitting_coefficient_α_eV_Å": 0, "conduction_spin_splitting_meV": 0, "conduction_spin_splitting_coefficient_α_eV_Å": 0}, "structure": {"cell": {"a": 5.167, "b": 9.56, "c": 9.816, "beta": 121}, "sites": [["Al", "4e", 0.102, 0.1769, 0.1971], ["H", "4e", 0.1158, 0.04, 0.7721], ["H", "4e", 0.2944, 0.1657, 0.5004], ["H", "4e", 0.394, 0.5638, 0.322], ["H", "4e", 0.4364, 0.6698, 0.0292], ["P", "4e", 0.2733, 0.6446, 0.682], ["O", "4e", 0.09, 0.6754, 0.7625], ["O", "4e", 0.1296, 0.7163, 0.5193], ["O", "4e", 0.189, 0.557, 0.3044], ["O", "4e", 0.2837, 0.0155, 0.1674], ["O", "4e", 0.3522, 0.1422, 0.4228], ["O", "4e", 0.4053, 0.2027, 0.7124]], "relaxed_in": "r²SCAN", "starting_structure": "a measured one from the Crystallography Open Database"}, "ground_state": {"method": "r²SCAN", "program": "dft", "energy_above_hull_meV_per_atom": 0, "magnetic_order": "none"}, "notes_on_the_results": {"notes": ["Without the coupling, neither edge is a threefold level that lies clear of the other bands, so no split-off energy is given."]}, "run_times": {"this_property": ["r²SCAN+SOC single point with band energies (48 atoms, 24 k-points, with a search for the band edges over many further k-points): 28 s on 16 vCPUs (AMD EPYC)."]}}